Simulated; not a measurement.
{"property": "adsorption energy beyond DFT", "adsorbate": "NH3", "adsorbate_name": "ammonia", "adsorbate_formula": "H3N", "surface": "a free monolayer of WS₂", "series": ["Adsorption of the hydrides of C, N, O and F on a free monolayer of WS₂, changing the element", "Adsorption of NHx on a free monolayer of WS₂, changing the number of H", "Adsorption of NH3 on layered materials, changing the material"], "definition": "The energy of the slab with one adsorbate, less those of the relaxed clean slab and the free adsorbate, so that a negative one means binding. It has no zero-point, thermal or spin–orbit term.", "slab": "The sheet has the bulk crystal's lattice, and one atom is held so that it can't drift. Its cell has 32 S and 16 W, and one adsorbate on one side, which is 0.72 per nm².", "structures": "A value beyond DFT is from single points on r²SCAN+rVV10's lattice and structures, and not at its own minimum. The structure with the adsorbate is the lowest found in which it stays whole, from poses that learned potentials proposed. No atom of it is within bonding distance of the surface, and it has no ordinary hydrogen bond.", "methods": {"RPA": "Exact exchange and the RPA's correlation on PBEsol's orbitals, with PAW, cutoffs of 570 eV for the orbitals and 200 eV for the response, and the DFT code's own corrections for that cutoff and for the mesh. It takes the whole slab, without spin, in a cell 18 Å high, with the k-point (0.5, 0.5), and the free adsorbate in a box. rSE adds renormalised single excitations.", "the functionals": "Plane-wave PAW DFT, with a dipole correction and Gaussian smearing of 0.01 eV, extrapolated to none. r²SCAN+rVV10 relaxed the slabs at a cutoff of 570 eV with a shifted 2×2 mesh. rev-vdW-DF2, RPBE-D3, HSE06-D3 and ωB97M-V are self-consistent single points on those structures, at 510 eV (570 for ωB97M-V). D3 is the dftd3 library's, with zero damping for RPBE and Becke–Johnson damping for HSE06. The free adsorbate is in a box, at Γ. The DFT code's cutoffs are the middle of a smooth edge, and its single points have its search for lower electronic states. The slab's runs have no spin, and that with the adsorbate was tested for a magnetic state."}, "known_errors": {"beyond DFT": "This sort of face and adsorbate is unchecked against measurements. In 76 adsorptions on covalent faces, mostly weak ones (with a median of 0.4 eV), correcting a cluster to CCSD(T) moved RPA+rSE by 0.03 eV (6%) on average, and the RPA alone lay 0.09 eV (17%) from the result. In tests of convergence alone, a finer mesh or a higher response cutoff moved the RPA by 0.01 eV (1%) on average.", "the functionals": "Against 9 measured energies of hydrocarbons, N₂ and CO on graphite or graphene, r²SCAN+rVV10 passed our check. It missed them by 0.01 eV on average (3% of their mean), and changes between like cases by 0.02 eV (7%). The other methods' errors in the energies were 6% in rev-vdW-DF2 and 6% in RPBE-D3. No other layered crystal was checked, so this case counts as unchecked. In 76 adsorptions of molecules on silicon and, less often, its oxide and nitride, mostly weak ones, the mean differences from our values corrected to CCSD(T) were 8% (0.05 eV) for r²SCAN+rVV10, 10% for rev-vdW-DF2, 12% for ωB97M-V, 15% for RPBE-D3 and 17% for HSE06-D3. In 70 random cases, two searches that were at least as thorough as this one differed by over 0.05 eV in five (by up to 1.2 eV, or about 50%), and in a sixth only one of them found a minimum with the molecule whole. So a lower structure is missed in a few per cent or more. In 25 cases, 1.3 to 2 times the area moved the energy by 0.02 eV on average (1%), and 0.19 at most. In 27 cases on nine crystalline faces, a slab half as thick again moved it by 0.01 eV on average (1%) and 0.08 at most, but on rutile TiO₂(110) the thickness moved it by up to 0.3 eV (12%)."}, "adsorption_energy_eV": {"RPA+rSE": -0.17, "RPA": -0.1, "r²SCAN+rVV10": -0.16, "rev-vdW-DF2": -0.16, "RPBE-D3": -0.15, "HSE06-D3": -0.19, "ωB97M-V": -0.17}, "agreement": "All the methods agree on the sign.", "parts_of_RPA+rSE_eV": {"without_correlation": 0.21, "RPA_correlation": -0.31, "single_excitations": -0.07}, "structure": {"about": "In Å, from the slab's nearest atom, with z along the outward normal.", "cell_ang": [[12.682, 0.0, 0.0], [-6.341, 10.983, 0.0], [0.0, 0.0, 20.0]], "adsorbate": ["N 0.00 1.80 2.80", "H -0.81 1.30 3.13", "H 0.81 1.30 3.13", "H 0.00 2.70 3.26"], "nearest_atoms_of_the_slab": ["S 0.00 0.00 0.00", "S 1.59 2.75 0.00", "S -1.59 2.75 0.00", "S 3.17 0.01 0.00", "S -3.17 0.01 0.00", "S 0.00 5.50 0.00", "W 1.58 0.92 -1.56", "W -1.58 0.92 -1.56", "W 0.00 3.67 -1.56", "S 1.58 -2.74 0.00"]}, "run_times": ["the RPA on PBEsol's orbitals, in the DFT code, 2 runs (48 to 52 atoms): 38 to 40 s each on one H200.", "the RPA on PBEsol's orbitals, for the free adsorbate, in the DFT code (4 atoms): 13 s on one H100."]}